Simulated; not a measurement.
{"formula": "Ba3InHf2O9", "space_group": "P-3m1", "property": "magnetocrystalline anisotropy and orbital moments", "method": {"name": "r²SCAN with spin–orbit coupling, by second variation with a local stand-in for r²SCAN's exchange–correlation kernel in the spins' response", "program": "dft", "known_error": "On 20 ferromagnetic metals in our tests, given their measured structures and orders, it had the measured easy direction for 15 and the anisotropy constant within a factor of two for 10, but another order can reverse its sign."}, "notes": ["These values belong to the calculated collinear order, which may well not be the real one, and another order would have others.", "The finest k-mesh has 1,920 points, with 127 empty bands and a smearing of 0.1 eV.", "An element's sites are numbered as they come in the structure.", "The remaining notes are on the crystal's structure and ground state.", "r²SCAN can give a metal moments that are too large, or that the real one lacks, and can choose the wrong order."], "caution": "The crystal's structure or ground state is in some doubt; see the notes after the results.", "structure": {"cell": {"a": 5.94, "c": 7.296}, "sites": [["Ba", "1a", 0, 0, 0], ["Ba", "2d", "1/3", "2/3", 0.3387], ["In", "1b", 0, 0, 0.5], ["Hf", "2d", "1/3", "2/3", 0.8348], ["O", "3e", 0.5, 0, 0], ["O", "6i", 0.1701, 0.8299, 0.6719]], "relaxed_in": "r²SCAN", "starting_structure": "a calculated one from the Alexandria database"}, "values": {"anisotropy_constant_MJ_per_m3": null}, "ground_state": {"method": "r²SCAN", "program": "dft", "energy_above_hull_meV_per_atom": 45, "magnetic_order": "ferromagnetic", "kind_of_order_is_decided_in_this_method": false}, "notes_on_the_results": {"notes": ["None of the figures below is given as a value, since it is an oxide or a halide that comes out as a metal, which is often false and then spoils the anisotropy.", "Spin–orbit coupling is added to the collinear state by second variation. In r²SCAN the spin moments within atomic spheres are O1 0.08, O2 0.13 μB. The net spin moment gives μ₀M = 0.05 T.", "The spins come out lying in the plane at right angles to c. Along c they cost 0.0127 meV per magnetic atom more, so K = −0.082 MJ/m³, to within about 0.086 from the k-points and their smearing.", "Orbital moments within atomic spheres, in second variation, with the spins along c and then along a, and positive where parallel to the atom's spin: O1 0.002 and 0.002; O2 0.004 and 0.004 μB.", "The remaining notes are on the crystal's structure and ground state.", "The magnetic order is undecided, since the lowest states are too close to rank with confidence.", "The ground state's Fermi level lies about 0.2 eV below a gap of about 5.0 eV, with 1 hole between them for every 15 atoms. The crystal's carriers and moments are those of holes in its anions' p bands. A functional without exact exchange spreads such holes too far, and so can a hybrid on the same symmetric structure. A real crystal would probably trap them, on single anions or in bonds between two, and not be a magnetic metal."]}, "run_times": {"this_property": ["r²SCAN single point with force-theorem magnetic anisotropy, 2 runs (15 atoms, 240 k-points, spin-polarised): 40 s and 1.8 min (1,920-point k-mesh for the non-self-consistent bands) on 16 vCPUs (AMD EPYC).", "pymatgen, Ewald sums of magnetic dipoles: 1 s on 4 vCPUs (Intel Xeon).", "Together these used 40 vCPU-minutes."]}}